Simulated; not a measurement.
{"formula": "CaAgP", "space_group": "P-62m", "property": "Bader charges", "method": {"name": "r²SCAN, with Bader's analysis of the density", "program": "our DFT code", "known_error": "In our tests on over 100 crystals, our DFT code's and VASP's mean charges of an element differed by 0.01 e in the median, and by about 0.3 e at most, in perchlorates, where our DFT code's match a calculation with all the electrons."}, "notes": ["Sites are numbered by element in the order of the structure's list, and are given only where an element's atoms differ by 0.05 e or more.", "A Bader charge is not an oxidation state: in a salt it's usually smaller, and in an alloy it also counts how the atoms share the space.", "Our own script averages the atoms' charges, and gives any maximum of the density on a bond between two like atoms of a non-metal or metalloid to those atoms.", "Electrons between the atoms, as in an electride, count as an atom's unless the density has a maximum there."], "caution": "The crystal's structure or ground state is in some doubt; see the notes after the results.", "values": {"mean_charges_e": {"Ca": 1.41, "Ag": -0.08, "P": -1.33}, "charges_of_unlike_sites_e": {"P1": -1.12, "P2": -1.44}, "mean_basin_volumes_Å3": {"Ca": 13.3, "Ag": 20.6, "P": 25.8}}, "structure": {"cell": {"a": 7.031, "c": 4.184}, "sites": [["Ca", "3f", 0.4119, 0, 0], ["Ag", "3g", 0.7482, 0, 0.5], ["P", "1a", 0, 0, 0], ["P", "2d", "1/3", "2/3", 0.5]], "relaxed_in": "r²SCAN", "starting_structure": "a measured one from the Crystallography Open Database"}, "ground_state": {"method": "r²SCAN", "program": "our DFT code", "energy_above_hull_meV_per_atom": 0, "magnetic_order": "none"}, "notes_on_the_results": {"notes": ["The remaining notes are on the crystal's structure and ground state.", "The ground state's bands, in r²SCAN, touch or overlap only slightly, and that functional can close a real gap."]}, "run_times": {"this_property": ["Our DFT code, r²SCAN single point with Bader charges (9 atoms, 243 k-points): 8 s on 4 vCPUs (AMD EPYC)."]}}